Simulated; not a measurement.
{"fragment": "HN(CH3)2", "formula": "C2H7N", "face": "Al₃Ti(110)", "about": "Part of a network of reactions for the thermal atomic layer deposition of Al3Ti on itself. The slab was cut from the crystal at rev-vdW-DF2's lattice (a = 3.833, c = 8.610 Å), and is 8.1 Å thick, with its lowest 57% of atoms held and Al outermost. In rev-vdW-DF2 it had the lowest surface energy of 23 endings of 9 low-index faces that aren't polar, each in its smallest cell, at chemical potentials midway between those of the film's equilibria with its two neighbouring solids. In rev-vdW-DF2's tests of this slab with Cl, CO and an adatom, a finer k-mesh than the energies' moved an energy of adsorption by up to 0.03 eV (1.9%), a wider cell (where the site was the same) by 0.007 eV (0.5%), and more held layers by 0.07 eV (4.5%), where the percentages are of those energies' mean size.", "method": "Plane-wave PAW DFT. rev-vdW-DF2 made the structures and vibrations, from starts that learned potentials proposed, and r²SCAN+rVV10, optB88-vdW and RPBE are single points on those structures. optB88-vdW is close kin to rev-vdW-DF2, so their agreement shows little, and RPBE has no dispersion, so it binds large fragments too weakly. A star marks what is adsorbed. Each fragment is alone in its cell on a clean face, where a film that grows is crowded and rough. Energies are electronic, with no zero-point energy unless they say so. The slab is Al66Ti18, with its lowest 48 atoms held, in a cell of 1.40 nm² by 25 Å, with a dipole correction. Its k-mesh is 2×2 shifted for structures and 3×3 shifted for energies, which are extrapolated from a Gaussian smearing of 0.2 eV. Each energy had a search for lower electronic states. rev-vdW-DF2's also tested for a magnet, and the other methods have spin only where it found one. Free molecules and solids were relaxed in rev-vdW-DF2 too, in cells and meshes of their own, and each method has one cutoff for them and the slab. Atoms count as bonded within 1.22 times the sum of their covalent radii plus 0.1 Å, and hollows of different stacking aren't told apart. Wavenumbers are with the slab held still, so by the reduced mass the stretch of a bond to one of its atoms is too low, by up to about half where that atom is much the lighter.", "search": "The learned potential PET-MAD relaxed 112 starts, which were made by docking it at random sites. It then tried 64 changes to the lowest. Another learned potential relaxed 144 more starts. DFT relaxed 5 of the proposed structures.", "known_errors": ["Against 9 binding energies of H, O and small molecules on Ru, Rh and Ir, derived from measurements, the mean absolute error was 0.33 eV (29% of the mean size) in rev-vdW-DF2, 0.49 (43%) in r²SCAN+rVV10, 0.33 (29%) in optB88-vdW and 0.29 (25%) in RPBE. In rev-vdW-DF2, all of them were too strong. RPBE's error is mostly that of NH₃ and two alkanes, which it binds too weakly or not at all. In rev-vdW-DF2, 7 differences between them of over 0.2 eV (0.61 on average) were 25% off, and 100% had the right sign. So rev-vdW-DF2 missed our pass mark (0.2 eV and 25%, with differences under 50% off and 85% right in sign). Trends between faces are barely tested. No measured case had a halogen, a precursor or a large ligand, or was on Mo or a compound.", "A random 75 early fragments were searched again, about three times as hard and from another seed. In rev-vdW-DF2 that found a state over 0.1 eV lower (3% of a mean formation energy) in 6 of them, by at most 0.8 eV. The larger ones among them had had about 50 to 65 starts on PET-MAD, where later ones have 112."], "adsorption_energy_eV": {"reaction": "HN(CH3)2(g) → HN(CH3)2*", "rev-vdW-DF2": -1.14, "r²SCAN+rVV10": -1.23, "optB88-vdW": -1.17, "RPBE": -0.51, "range": "0.72 eV, 71% of their mean size (0.09 eV without RPBE)", "signs": "agree"}, "formation_energy_eV": {"reaction": "2 CH4(g) + NH3(g) → HN(CH3)2* + 2 H2(g)", "rev-vdW-DF2": 0.75, "r²SCAN+rVV10": 0.88, "optB88-vdW": 0.71, "RPBE": 1.68, "range": "0.97 eV, 97% of their mean size (0.17 eV without RPBE)", "signs": "agree"}, "desorption": {"about": "Whole, by detailed balance with an ideal gas, assuming that every collision sticks with no barrier, on 15 sites a nm². It may react sooner. The adsorbate's atoms vibrate harmonically on a rigid slab, with imaginary modes and those under 50 cm⁻¹ raised to that, which understates the entropy of what is loosely bound.", "°C": [200, 300, 400], "rev-vdW-DF2_zero_point_change_on_adsorbing_eV": 0.07, "free_energy_of_adsorption_at_10_Pa_eV": {"rev-vdW-DF2": [0.15, 0.4, 0.64], "r²SCAN+rVV10": [0.05, 0.3, 0.55], "optB88-vdW": [0.11, 0.36, 0.61], "RPBE": [0.77, 1.02, 1.27]}, "log10_rate_constant_per_s": {"rev-vdW-DF2": [5.6, 7.5, 8.8], "r²SCAN+rVV10": [4.6, 6.7, 8.1], "optB88-vdW": [5.3, 7.2, 8.6], "RPBE": [12.3, 13.0, 13.5], "range": [7.7, 6.3, 5.4], "range_without_RPBE": [1.0, 0.8, 0.7]}}, "in_rev-vdW-DF2": {"bonded": "N to 1 Al", "bonds_to_the_slab_Å": {"N5–Al(s)": [2.11]}, "own_bonds_Å": {"C1–N5": 1.48, "N5–C7": 1.48}, "bader_charge_e": -0.1, "bader_charges_e": {"C1": 0.29, "N5": -1.15, "C7": 0.29}, "work_function_eV": {"clean": 4.3, "with_it": 3.54}, "largest_move_of_a_slab_atom_Å": 0.14, "wavenumbers_cm-1": "48 61 81 172 192 236 243 369 411 863 967 994 1041 1096 1189 1224 1384 1393 1411 1424 1442 1444 1451 2927 2929 2998 3005 3019 3022 3293", "structure_Å": "C1 0.00 0.00 2.88; H2 0.92 0.57 2.67; H3 -0.14 -0.10 3.97; H4 -0.85 0.54 2.44; N5 0.11 -1.33 2.24; H6 -0.79 -1.82 2.34; C7 1.16 -2.16 2.87; H8 0.97 -2.28 3.95; H9 1.19 -3.15 2.38; H10 2.14 -1.68 2.73; Al(s) 0.23 -1.19 0.14"}, "run_times": ["a search for a fragment's poses with the learned potential PET-MAD (94 atoms): 610 s on 16 vCPUs (Intel Xeon).", "relaxations with a learned potential, and not DFT (94 atoms): 23 s on one shared H100.", "rev-vdW-DF2 relaxation of a slab, 6 runs (84 to 94 atoms): 22 to 281 s each on 16 vCPUs (AMD EPYC, Intel Xeon).", "rev-vdW-DF2 single point on a slab, with a search for lower electronic states, 3 runs (84 to 94 atoms): 16 to 333 s each on 16 vCPUs (AMD EPYC).", "r²SCAN+rVV10 single point on a slab, with a search for lower electronic states, 2 runs (84 to 94 atoms): 87 to 94 s each on 16 vCPUs (AMD EPYC).", "optB88-vdW single point on a slab, with a search for lower electronic states, 2 runs (84 to 94 atoms): 23 to 60 s each on 16 vCPUs (AMD EPYC, Intel Xeon).", "RPBE single point on a slab, with a search for lower electronic states, 2 runs (84 to 94 atoms): 21 to 28 s each on 16 vCPUs (AMD EPYC).", "rev-vdW-DF2 force constants of an adsorbate by finite differences in the DFT code, 2 runs (94 atoms): 401 to 1,683 s each on 16 vCPUs (AMD EPYC, Intel Xeon)."]}